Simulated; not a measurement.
{"formula": "Ca2AlF7", "space_group": "Pnma", "property": "infrared spectrum", "method": {"name": "r²SCAN, from the harmonic vibrations at Γ and the Born charges", "program": "dft", "known_error": "In our tests of r²SCAN on 200 measured infrared and Raman lines of 41 crystals, half of the frequencies were within 1.6% and nine in ten within 7%, soft ones worst, but no intensity was compared with a measurement."}, "notes": ["By symmetry, the optical modes are 18Ag + 12B1g + 18B2g + 12B3g, seen in Raman spectra alone; 17B1u + 11B2u + 17B3u, seen in infrared spectra alone; and 12Au, seen in neither.", "Only a few kinds of bond are examined in naming a mode's motion, so it may also stretch others.", "The lines are at their harmonic, transverse frequencies. Stability away from Γ wasn't calculated. Intensities are areas, averaged over directions and for a mole of the formula as it's written. A relative one has the largest as 100, and is null where symmetry forbids the line. Brackets give the direction of the field that is absorbed. Only the main shares of the kinetic energy are given.", "The remaining notes are on the crystal's structure and ground state.", "The gap of a halide in r²SCAN is typically 25 to 35% too narrow, by our tests."], "caution": "Some of these results are doubtful; see the notes after them.", "structure": {"cell": {"a": 7.677, "b": 6.987, "c": 9.525}, "sites": [["Ca", "4c", 0.1161, 0.25, 0.2415], ["Ca", "4c", 0.3044, 0.25, 0.8936], ["Al", "4c", 0.3118, 0.25, 0.5564], ["F", "4c", 0.0331, 0.25, 0.0088], ["F", "4c", 0.0967, 0.25, 0.6263], ["F", "4c", 0.374, 0.25, 0.1281], ["F", "8d", 0.1294, 0.5712, 0.1853], ["F", "8d", 0.2485, 0.5736, 0.9246]], "relaxed_in": "r²SCAN", "starting_structure": "a measured one from the Crystallography Open Database"}, "values": {"infrared_active_lines": 45, "strongest_line_cm-1": 546, "its_intensity_km_per_mol": 535, "total_intensity_km_per_mol": 3070, "highest_polar_longitudinal_frequency_cm-1": 705, "lines": [{"frequency_cm-1": 65, "symmetry": "B3g", "relative_intensity": null, "raman_active": true, "kinetic_energy": "F 82%", "motion": "turns AlF₆ groups"}, {"frequency_cm-1": 68, "symmetry": "B2g", "relative_intensity": null, "raman_active": true, "kinetic_energy": "F 93%", "motion": "turns AlF₆ groups"}, {"frequency_cm-1": 69, "symmetry": "Au", "relative_intensity": null, "raman_active": false, "kinetic_energy": "F 94%", "motion": "turns AlF₆ groups"}, {"frequency_cm-1": 76, "symmetry": "B3g", "relative_intensity": null, "raman_active": true, "kinetic_energy": "F 65%, Ca 28%"}, {"frequency_cm-1": 84, "symmetry": "B1u (∥ c)", "relative_intensity": 0, "raman_active": false, "kinetic_energy": "F 67%, Ca 21%"}, {"frequency_cm-1": 84, "symmetry": "B1g", "relative_intensity": null, "raman_active": true, "kinetic_energy": "F 96%", "motion": "turns AlF₆ groups"}, {"frequency_cm-1": 86, "symmetry": "Ag", "relative_intensity": null, "raman_active": true, "kinetic_energy": "F 46%, Ca 43%"}, {"frequency_cm-1": 94, "symmetry": "B1u (∥ c)", "relative_intensity": 7, "raman_active": false, "kinetic_energy": "F 80%, Ca 16%", "motion": "turns AlF₆ groups"}, {"frequency_cm-1": 105, "symmetry": "B3u (∥ a)", "relative_intensity": 0, "raman_active": false, "kinetic_energy": "F 82%, Ca 16%", "motion": "turns AlF₆ groups"}, {"frequency_cm-1": 107, "symmetry": "B2g", "relative_intensity": null, "raman_active": true, "kinetic_energy": "Ca 54%, F 37%"}, {"frequency_cm-1": 112, "symmetry": "Ag", "relative_intensity": null, "raman_active": true, "kinetic_energy": "F 84%"}, {"frequency_cm-1": 114, "symmetry": "B1g", "relative_intensity": null, "raman_active": true, "kinetic_energy": "F 71%, Ca 25%"}, {"frequency_cm-1": 118, "symmetry": "Au", "relative_intensity": null, "raman_active": false, "kinetic_energy": "F 53%, Ca 44%"}, {"frequency_cm-1": 120, "symmetry": "B2u (∥ b)", "relative_intensity": 0, "raman_active": false, "kinetic_energy": "F 98%", "motion": "turns AlF₆ groups"}, {"frequency_cm-1": 125, "symmetry": "Au", "relative_intensity": null, "raman_active": false, "kinetic_energy": "F 67%, Ca 23%"}, {"frequency_cm-1": 132, "symmetry": "B1g", "relative_intensity": null, "raman_active": true, "kinetic_energy": "F 54%, Ca 41%"}, {"frequency_cm-1": 134, "symmetry": "Ag", "relative_intensity": null, "raman_active": true, "kinetic_energy": "F 53%, Ca 41%"}, {"frequency_cm-1": 137, "symmetry": "B2g", "relative_intensity": null, "raman_active": true, "kinetic_energy": "F 56%, Ca 31%"}, {"frequency_cm-1": 144, "symmetry": "B3u (∥ a)", "relative_intensity": 2, "raman_active": false, "kinetic_energy": "Ca 56%, F 40%"}, {"frequency_cm-1": 149, "symmetry": "Ag", "relative_intensity": null, "raman_active": true, "kinetic_energy": "Ca 50%, F 44%"}, {"frequency_cm-1": 155, "symmetry": "Au", "relative_intensity": null, "raman_active": false, "kinetic_energy": "F 93%"}, {"frequency_cm-1": 155, "symmetry": "B2u (∥ b)", "relative_intensity": 5, "raman_active": false, "kinetic_energy": "F 95%"}, {"frequency_cm-1": 163, "symmetry": "B3g", "relative_intensity": null, "raman_active": true, "kinetic_energy": "F 94%"}, {"frequency_cm-1": 167, "symmetry": "B3g", "relative_intensity": null, "raman_active": true, "kinetic_energy": "F 82%, Ca 18%"}, {"frequency_cm-1": 172, "symmetry": "B3u (∥ a)", "relative_intensity": 0, "raman_active": false, "kinetic_energy": "Ca 67%, F 32%"}, {"frequency_cm-1": 175, "symmetry": "Ag", "relative_intensity": null, "raman_active": true, "kinetic_energy": "Ca 79%, F 21%"}, {"frequency_cm-1": 176, "symmetry": "B3u (∥ a)", "relative_intensity": 14, "raman_active": false, "kinetic_energy": "Ca 59%, F 35%"}, {"frequency_cm-1": 179, "symmetry": "B1g", "relative_intensity": null, "raman_active": true, "kinetic_energy": "F 82%, Al 17%"}, {"frequency_cm-1": 181, "symmetry": "B1u (∥ c)", "relative_intensity": 10, "raman_active": false, "kinetic_energy": "F 52%, Ca 45%"}, {"frequency_cm-1": 188, "symmetry": "B2u (∥ b)", "relative_intensity": 0, "raman_active": false, "kinetic_energy": "F 93%"}, {"frequency_cm-1": 193, "symmetry": "B3g", "relative_intensity": null, "raman_active": true, "kinetic_energy": "F 96%"}, {"frequency_cm-1": 196, "symmetry": "B2g", "relative_intensity": null, "raman_active": true, "kinetic_energy": "Ca 51%, F 49%"}, {"frequency_cm-1": 203, "symmetry": "Ag", "relative_intensity": null, "raman_active": true, "kinetic_energy": "F 75%, Ca 18%"}, {"frequency_cm-1": 209, "symmetry": "B1g", "relative_intensity": null, "raman_active": true, "kinetic_energy": "F 69%, Ca 26%", "motion": "bends AlF₆ groups"}, {"frequency_cm-1": 209, "symmetry": "B2u (∥ b)", "relative_intensity": 41, "raman_active": false, "kinetic_energy": "F 63%, Ca 36%"}, {"frequency_cm-1": 216, "symmetry": "B1g", "relative_intensity": null, "raman_active": true, "kinetic_energy": "F 99%", "motion": "bends AlF₆ groups"}, {"frequency_cm-1": 221, "symmetry": "B2g", "relative_intensity": null, "raman_active": true, "kinetic_energy": "F 47%, Ca 41%"}, {"frequency_cm-1": 221, "symmetry": "B1u (∥ c)", "relative_intensity": 0, "raman_active": false, "kinetic_energy": "Ca 59%, F 39%"}, {"frequency_cm-1": 222, "symmetry": "B3g", "relative_intensity": null, "raman_active": true, "kinetic_energy": "F 89%"}, {"frequency_cm-1": 225, "symmetry": "Au", "relative_intensity": null, "raman_active": false, "kinetic_energy": "F 87%", "motion": "bends AlF₆ groups"}, {"frequency_cm-1": 226, "symmetry": "B3u (∥ a)", "relative_intensity": 13, "raman_active": false, "kinetic_energy": "F 66%, Ca 19%, Al 15%", "motion": "shifts AlF₆ groups"}, {"frequency_cm-1": 234, "symmetry": "B2u (∥ b)", "relative_intensity": 3, "raman_active": false, "kinetic_energy": "F 96%"}, {"frequency_cm-1": 238, "symmetry": "Au", "relative_intensity": null, "raman_active": false, "kinetic_energy": "F 65%, Ca 34%"}, {"frequency_cm-1": 243, "symmetry": "B1g", "relative_intensity": null, "raman_active": true, "kinetic_energy": "F 65%, Ca 35%"}, {"frequency_cm-1": 246, "symmetry": "Ag", "relative_intensity": null, "raman_active": true, "kinetic_energy": "Ca 68%, F 32%"}, {"frequency_cm-1": 247, "symmetry": "Au", "relative_intensity": null, "raman_active": false, "kinetic_energy": "F 59%, Ca 41%"}, {"frequency_cm-1": 254, "symmetry": "B3u (∥ a)", "relative_intensity": 25, "raman_active": false, "kinetic_energy": "Ca 60%, F 39%"}, {"frequency_cm-1": 257, "symmetry": "B3g", "relative_intensity": null, "raman_active": true, "kinetic_energy": "Ca 84%, F 15%"}, {"frequency_cm-1": 259, "symmetry": "B2g", "relative_intensity": null, "raman_active": true, "kinetic_energy": "Ca 58%, F 39%"}, {"frequency_cm-1": 260, "symmetry": "B1u (∥ c)", "relative_intensity": 3, "raman_active": false, "kinetic_energy": "Ca 72%, F 27%"}, {"frequency_cm-1": 268, "symmetry": "B1g", "relative_intensity": null, "raman_active": true, "kinetic_energy": "F 61%, Ca 39%"}, {"frequency_cm-1": 270, "symmetry": "B2u (∥ b)", "relative_intensity": 2, "raman_active": false, "kinetic_energy": "Ca 82%, F 18%"}, {"frequency_cm-1": 270, "symmetry": "Au", "relative_intensity": null, "raman_active": false, "kinetic_energy": "F 78%, Ca 22%", "motion": "bends AlF₆ groups"}, {"frequency_cm-1": 270, "symmetry": "B2g", "relative_intensity": null, "raman_active": true, "kinetic_energy": "F 70%, Ca 29%"}, {"frequency_cm-1": 275, "symmetry": "B1u (∥ c)", "relative_intensity": 69, "raman_active": false, "kinetic_energy": "Ca 53%, F 47%"}, {"frequency_cm-1": 276, "symmetry": "Ag", "relative_intensity": null, "raman_active": true, "kinetic_energy": "F 67%, Ca 33%"}, {"frequency_cm-1": 277, "symmetry": "B3u (∥ a)", "relative_intensity": 4, "raman_active": false, "kinetic_energy": "F 80%, Ca 20%", "motion": "bends AlF₆ groups"}, {"frequency_cm-1": 279, "symmetry": "B3g", "relative_intensity": null, "raman_active": true, "kinetic_energy": "F 55%, Ca 39%"}, {"frequency_cm-1": 284, "symmetry": "B2g", "relative_intensity": null, "raman_active": true, "kinetic_energy": "F 69%, Ca 29%"}, {"frequency_cm-1": 286, "symmetry": "B2u (∥ b)", "relative_intensity": 24, "raman_active": false, "kinetic_energy": "F 73%, Ca 23%", "motion": "bends AlF₆ groups"}, {"frequency_cm-1": 290, "symmetry": "B1u (∥ c)", "relative_intensity": 6, "raman_active": false, "kinetic_energy": "F 88%", "motion": "bends AlF₆ groups"}, {"frequency_cm-1": 295, "symmetry": "B2u (∥ b)", "relative_intensity": 5, "raman_active": false, "kinetic_energy": "F 91%", "motion": "bends AlF₆ groups"}, {"frequency_cm-1": 299, "symmetry": "Au", "relative_intensity": null, "raman_active": false, "kinetic_energy": "F 98%", "motion": "bends AlF₆ groups"}, {"frequency_cm-1": 300, "symmetry": "B3u (∥ a)", "relative_intensity": 0, "raman_active": false, "kinetic_energy": "F 87%"}, {"frequency_cm-1": 301, "symmetry": "Ag", "relative_intensity": null, "raman_active": true, "kinetic_energy": "F 92%"}, {"frequency_cm-1": 310, "symmetry": "B2g", "relative_intensity": null, "raman_active": true, "kinetic_energy": "F 72%, Ca 26%"}, {"frequency_cm-1": 314, "symmetry": "B1g", "relative_intensity": null, "raman_active": true, "kinetic_energy": "F 94%", "motion": "bends AlF₆ groups"}, {"frequency_cm-1": 317, "symmetry": "B1u (∥ c)", "relative_intensity": 2, "raman_active": false, "kinetic_energy": "F 65%, Ca 35%"}, {"frequency_cm-1": 324, "symmetry": "B3g", "relative_intensity": null, "raman_active": true, "kinetic_energy": "F 97%", "motion": "bends AlF₆ groups"}, {"frequency_cm-1": 331, "symmetry": "Ag", "relative_intensity": null, "raman_active": true, "kinetic_energy": "F 93%", "motion": "bends AlF₆ groups"}, {"frequency_cm-1": 341, "symmetry": "B2g", "relative_intensity": null, "raman_active": true, "kinetic_energy": "F 90%"}, {"frequency_cm-1": 346, "symmetry": "B3u (∥ a)", "relative_intensity": 10, "raman_active": false, "kinetic_energy": "F 90%", "motion": "bends AlF₆ groups"}, {"frequency_cm-1": 350, "symmetry": "B1u (∥ c)", "relative_intensity": 2, "raman_active": false, "kinetic_energy": "F 93%", "motion": "bends AlF₆ groups"}, {"frequency_cm-1": 352, "symmetry": "B3u (∥ a)", "relative_intensity": 0, "raman_active": false, "kinetic_energy": "F 89%", "motion": "bends AlF₆ groups"}, {"frequency_cm-1": 353, "symmetry": "Ag", "relative_intensity": null, "raman_active": true, "kinetic_energy": "F 85%"}, {"frequency_cm-1": 359, "symmetry": "B1u (∥ c)", "relative_intensity": 20, "raman_active": false, "kinetic_energy": "F 78%, Ca 19%"}, {"frequency_cm-1": 362, "symmetry": "B2u (∥ b)", "relative_intensity": 4, "raman_active": false, "kinetic_energy": "F 74%, Al 23%", "motion": "bends AlF₆ groups"}, {"frequency_cm-1": 362, "symmetry": "B3u (∥ a)", "relative_intensity": 26, "raman_active": false, "kinetic_energy": "F 73%, Ca 26%"}, {"frequency_cm-1": 366, "symmetry": "B2g", "relative_intensity": null, "raman_active": true, "kinetic_energy": "F 86%"}, {"frequency_cm-1": 370, "symmetry": "Ag", "relative_intensity": null, "raman_active": true, "kinetic_energy": "F 85%"}, {"frequency_cm-1": 370, "symmetry": "B1u (∥ c)", "relative_intensity": 1, "raman_active": false, "kinetic_energy": "F 86%", "motion": "bends AlF₆ groups"}, {"frequency_cm-1": 389, "symmetry": "B3g", "relative_intensity": null, "raman_active": true, "kinetic_energy": "F 83%", "motion": "bends AlF₆ groups"}, {"frequency_cm-1": 389, "symmetry": "Au", "relative_intensity": null, "raman_active": false, "kinetic_energy": "F 66%, Al 22%", "motion": "bends AlF₆ groups"}, {"frequency_cm-1": 394, "symmetry": "B1g", "relative_intensity": null, "raman_active": true, "kinetic_energy": "F 96%", "motion": "stretches Al–F antisymmetrically"}, {"frequency_cm-1": 397, "symmetry": "Au", "relative_intensity": null, "raman_active": false, "kinetic_energy": "F 94%", "motion": "stretches Al–F antisymmetrically"}, {"frequency_cm-1": 402, "symmetry": "B3u (∥ a)", "relative_intensity": 3, "raman_active": false, "kinetic_energy": "F 63%, Al 26%", "motion": "bends AlF₆ groups"}, {"frequency_cm-1": 404, "symmetry": "B2g", "relative_intensity": null, "raman_active": true, "kinetic_energy": "F 77%"}, {"frequency_cm-1": 413, "symmetry": "Ag", "relative_intensity": null, "raman_active": true, "kinetic_energy": "F 76%, Al 16%", "motion": "bends AlF₆ groups"}, {"frequency_cm-1": 414, "symmetry": "B1u (∥ c)", "relative_intensity": 0, "raman_active": false, "kinetic_energy": "F 70%, Al 17%", "motion": "bends AlF₆ groups"}, {"frequency_cm-1": 421, "symmetry": "B1g", "relative_intensity": null, "raman_active": true, "kinetic_energy": "F 74%, Ca 16%", "motion": "bends AlF₆ groups"}, {"frequency_cm-1": 427, "symmetry": "B2g", "relative_intensity": null, "raman_active": true, "kinetic_energy": "F 77%"}, {"frequency_cm-1": 433, "symmetry": "B2g", "relative_intensity": null, "raman_active": true, "kinetic_energy": "F 82%", "motion": "bends AlF₆ groups"}, {"frequency_cm-1": 434, "symmetry": "B3g", "relative_intensity": null, "raman_active": true, "kinetic_energy": "F 100%", "motion": "stretches Al–F antisymmetrically"}, {"frequency_cm-1": 438, "symmetry": "B2u (∥ b)", "relative_intensity": 0, "raman_active": false, "kinetic_energy": "F 100%", "motion": "stretches Al–F antisymmetrically"}, {"frequency_cm-1": 440, "symmetry": "B1u (∥ c)", "relative_intensity": 6, "raman_active": false, "kinetic_energy": "F 74%, Al 23%", "motion": "bends AlF₆ groups"}, {"frequency_cm-1": 442, "symmetry": "Ag", "relative_intensity": null, "raman_active": true, "kinetic_energy": "F 89%", "motion": "stretches Al–F antisymmetrically"}, {"frequency_cm-1": 449, "symmetry": "B3u (∥ a)", "relative_intensity": 0, "raman_active": false, "kinetic_energy": "F 85%", "motion": "bends AlF₆ groups"}, {"frequency_cm-1": 458, "symmetry": "Ag", "relative_intensity": null, "raman_active": true, "kinetic_energy": "F 74%, Al 21%", "motion": "bends AlF₆ groups"}, {"frequency_cm-1": 459, "symmetry": "B2g", "relative_intensity": null, "raman_active": true, "kinetic_energy": "F 74%, Ca 17%", "motion": "bends AlF₆ groups"}, {"frequency_cm-1": 470, "symmetry": "B3u (∥ a)", "relative_intensity": 0, "raman_active": false, "kinetic_energy": "F 98%", "motion": "stretches Al–F antisymmetrically"}, {"frequency_cm-1": 492, "symmetry": "B1u (∥ c)", "relative_intensity": 0, "raman_active": false, "kinetic_energy": "F 95%", "motion": "stretches Al–F antisymmetrically"}, {"frequency_cm-1": 546, "symmetry": "B2u (∥ b)", "relative_intensity": 100, "raman_active": false, "kinetic_energy": "Al 57%, F 43%", "motion": "stretches Al–F antisymmetrically"}, {"frequency_cm-1": 555, "symmetry": "B3g", "relative_intensity": null, "raman_active": true, "kinetic_energy": "Al 60%, F 40%", "motion": "stretches Al–F antisymmetrically"}, {"frequency_cm-1": 569, "symmetry": "B3u (∥ a)", "relative_intensity": 2, "raman_active": false, "kinetic_energy": "F 95%", "motion": "stretches Al–F symmetrically"}, {"frequency_cm-1": 573, "symmetry": "B2g", "relative_intensity": null, "raman_active": true, "kinetic_energy": "F 92%", "motion": "stretches Al–F"}, {"frequency_cm-1": 573, "symmetry": "B1u (∥ c)", "relative_intensity": 16, "raman_active": false, "kinetic_energy": "F 87%", "motion": "stretches Al–F"}, {"frequency_cm-1": 574, "symmetry": "Ag", "relative_intensity": null, "raman_active": true, "kinetic_energy": "F 87%", "motion": "stretches Al–F"}, {"frequency_cm-1": 576, "symmetry": "Au", "relative_intensity": null, "raman_active": false, "kinetic_energy": "Al 52%, F 48%", "motion": "stretches Al–F antisymmetrically"}, {"frequency_cm-1": 582, "symmetry": "Ag", "relative_intensity": null, "raman_active": true, "kinetic_energy": "Al 51%, F 49%", "motion": "stretches Al–F antisymmetrically"}, {"frequency_cm-1": 592, "symmetry": "B1u (∥ c)", "relative_intensity": 47, "raman_active": false, "kinetic_energy": "Al 52%, F 46%", "motion": "stretches Al–F antisymmetrically"}, {"frequency_cm-1": 598, "symmetry": "B1g", "relative_intensity": null, "raman_active": true, "kinetic_energy": "Al 57%, F 41%", "motion": "stretches Al–F antisymmetrically"}, {"frequency_cm-1": 606, "symmetry": "B3u (∥ a)", "relative_intensity": 83, "raman_active": false, "kinetic_energy": "F 50%, Al 49%", "motion": "stretches Al–F antisymmetrically"}, {"frequency_cm-1": 622, "symmetry": "B1u (∥ c)", "relative_intensity": 11, "raman_active": false, "kinetic_energy": "F 50%, Al 49%", "motion": "stretches Al–F antisymmetrically"}, {"frequency_cm-1": 627, "symmetry": "Ag", "relative_intensity": null, "raman_active": true, "kinetic_energy": "Al 51%, F 49%", "motion": "stretches Al–F antisymmetrically"}, {"frequency_cm-1": 627, "symmetry": "B2g", "relative_intensity": null, "raman_active": true, "kinetic_energy": "Al 53%, F 45%", "motion": "stretches Al–F antisymmetrically"}, {"frequency_cm-1": 644, "symmetry": "B2g", "relative_intensity": null, "raman_active": true, "kinetic_energy": "Al 53%, F 46%", "motion": "stretches Al–F antisymmetrically"}, {"frequency_cm-1": 681, "symmetry": "B3u (∥ a)", "relative_intensity": 2, "raman_active": false, "kinetic_energy": "Al 57%, F 41%", "motion": "stretches Al–F antisymmetrically"}]}, "ground_state": {"method": "r²SCAN", "program": "dft", "energy_above_hull_meV_per_atom": 1, "magnetic_order": "none"}, "notes_on_the_results": {"notes": ["The second strongest line, at 606 cm⁻¹, is 83% as strong as the strongest, so a small error could make them change places.", "The Born charges, as means over directions and each element's atoms, are 2.35 for Ca, 2.89 for Al and −1.08 for F. A line's dipole needn't follow from the mean Born charges, since their principal values run from −1.51 to −0.74 for F."]}, "run_times": {"this_property": ["r²SCAN DFPT Γ-point phonons, permittivity and Born charges with their ground state (40 atoms, 24 k-points, further k-points of its own for the field's response): 2.6 min on 16 vCPUs (AMD EPYC)."]}}